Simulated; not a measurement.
{"formula": "NaMn2InBr6", "space_group": "C2/c", "property": "magnetic ground state among collinear orders", "method": {"name": "r²SCAN+U+rVV10 (U = 1.7 eV on Mn)", "program": "dft", "known_error": "On oxides and halides with a U in our tests, it told rightly whether a magnet has a net moment or is an antiferromagnet in 158 of 184, missed measured ordered moments by 0.3 μB on average, and gave an order to 10 of 11 that really have none. Its competing phases and elements may have used any of our builds. Put on one zero, their energies agreed within 0.13 meV per atom in nine of ten, but about one magnetic run in fifty ended in another state."}, "notes": ["The moments are spins alone, and a site's is that within a sphere whose radius is about 0.4 of its atom's shortest bond.", "In our tests on five chlorides and bromides, the gap in r²SCAN with a U was up to 1.5 eV too narrow."], "caution": "Some of these results are doubtful; see the notes after them.", "structure": {"cell": {"a": 13.818, "b": 13.41, "c": 7.172, "beta": 97.9}, "sites": [["Na", "4e", 0, 0.224, 0.25], ["Mn", "8f", 0.1897, 0.0895, 0.7943], ["In", "4e", 0, 0.5898, 0.25], ["Br", "8f", 0.1193, 0.2341, 0.6112], ["Br", "8f", 0.1297, 0.3897, 0.1573], ["Br", "8f", 0.1348, 0.0722, 0.1199]], "relaxed_in": "r²SCAN+U+rVV10 (U = 1.7 eV on Mn)", "starting_structure": "a calculated one from the Alexandria database"}, "values": {"magnetic_order": "antiferromagnetic", "kind_of_order_is_decided_in_this_method": true, "net_moment_μB_per_formula_unit": 0.0, "site_moments_μB": {"Mn": [4.39, -4.39]}, "list_of_orders": [{"order": "the ground state's order (spins opposed in all of the Mn–Mn pairs at 4.33 Å, all at 5.19 Å and all at 5.34 Å)", "energy_meV_per_magnetic_atom": -13.7}, {"order": "spins opposed in all of the Mn–Mn pairs at 4.33 Å, all at 5.19 Å and none at 5.34 Å", "energy_meV_per_magnetic_atom": -13.4}, {"order": "spins opposed in all of the Mn–Mn pairs at 4.33 Å, none at 5.19 Å and none at 5.34 Å", "energy_meV_per_magnetic_atom": -13.3}, {"order": "spins opposed in all of the Mn–Mn pairs at 4.33 Å, none at 5.19 Å and all at 5.34 Å", "energy_meV_per_magnetic_atom": -13.1}, {"order": "parallel spins", "energy_meV_per_magnetic_atom": 0}]}, "ground_state": {"method": "r²SCAN+U+rVV10", "program": "dft", "energy_above_hull_meV_per_atom": 95}, "notes_on_the_results": {"notes": ["By their coarse meshes of k-points, the list's energies can be several meV off.", "Spins are opposed in all of the Mn–Mn pairs at 4.31 Å and in all at 5.19 Å. The spins form alternating (101) layers, 3.0 Å apart.", "This is the lowest state found from ten collinear starts. The list's distances and energies, per Mn, are from rougher runs with fewer k-points, on the structure relaxed from parallel spins. With the two compared states relaxed and with the full k-points, this state lies 13.9 meV per Mn below parallel spins. The list leaves out further states, from −7.0 up."]}}